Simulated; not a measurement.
{"formula": "Na2SrSn3O8", "space_group": "R3m", "property": "relaxed structure and formation energy", "method": {"name": "r²SCAN", "program": "dft", "known_error": "On oxides and halides in our tests, it missed measured formation enthalpies by 0.07 eV per atom and volumes by 1% on average. Its competing phases and elements may have used any of our builds. Put on one zero, their energies agreed within 0.13 meV per atom in nine of ten, but about one magnetic run in fifty ended in another state."}, "notes": ["A learned potential took the relaxation's first steps, and DFT finished it. No distortion of lower symmetry was looked for, except any that an order of spins or orbitals brings, so the crystal may be unstable against one.", "The values with spin–orbit coupling rest on a further run, with no atom moved. All the others leave it out.", "The hull is built from a list of measured and predicted phases of these elements, in the same method. Most of those were relaxed by a learned potential and then loosely by DFT, which in a few left the potential's cell as it was.", "A label such as Na1 counts that element's sites, in the structure's order.", "The formation energy is relative to bcc Na, fcc Sr (ferromagnetic in r²SCAN, unlike the real metal; the moments lower that metal by about 8 meV per Sr atom), grey Sn and O₂ molecules.", "Our list of phases has no other structure of this formula, so none was compared.", "The gap of an oxide of Zn, Cd, In or tetravalent Sn in r²SCAN is often half the real one."], "values": {"formation_energy_eV_per_atom": -2.031, "energy_above_hull_meV_per_atom": 80, "cohesive_energy_eV_per_atom": 4.64, "band_gap_eV": 2.46, "gap_is_direct": false, "least_direct_gap_eV": 2.56, "density_g_per_cm3": 5.09, "volume_Å3_per_atom": 14.38, "magnetic_order": "none", "formation_energy_with_spin_orbit_eV_per_atom": -2.026, "band_gap_with_spin_orbit_eV": 2.47, "least_direct_gap_with_spin_orbit_eV": 2.56, "dimensions_of_bonding": 3, "is_polar": true, "nearest_neighbours_Å": {"Sn–O": 2.06, "Na–O": 2.25, "Sr–O": 2.32}, "neighbours": {"Na1": "6 O (3 at 2.39 and 3 at 2.40 Å)", "Na2": "4 O (3 at 2.25 and 1 at 2.46 Å) [NaO₄ tetrahedron, angles 104 to 115°]", "Sr": "4 O (3 at 2.32 and 1 at 2.42 Å) [SrO₄ tetrahedron, angles 102 to 116°]", "Sn": "6 O at 2.06 to 2.19 Å [SnO₆ octahedron, angles 80 to 99°]", "O1": "3 Sn at 2.19 Å and 1 Na at 2.46 Å", "O2": "3 Sn at 2.18 Å and 1 Sr at 2.42 Å", "O3": "2 Sn at 2.06 Å and 2 Na at 2.25 and 2.40 Å", "O4": "2 Sn at 2.07 Å (103° apart), 1 Sr at 2.32 Å and 1 Na at 2.39 Å"}, "shortest_distances_of_other_pairs_Å": {"Sn–Sn": 3.18, "Na–Sn": 3.35, "Na–Sr": 3.78, "Na–Na": 3.79, "Sr–Sn": 3.84}, "lowest_mixture_of_other_formulas": [{"formula": "Na2SnO3", "space_group": "C2/m", "share_of_atoms": 0.429, "formation_energy_eV_per_atom": -1.925, "structure_is_from": "the Materials Project"}, {"formula": "SrSnO3", "space_group": "Pnma", "share_of_atoms": 0.357, "formation_energy_eV_per_atom": -2.482, "structure_is_from": "the Materials Project"}, {"formula": "SnO2", "space_group": "P4_2/mnm", "share_of_atoms": 0.214, "formation_energy_eV_per_atom": -1.869, "structure_is_from": "the Materials Project"}], "energy_above_that_mixture_meV_per_atom": 80}, "structure": {"cell": {"a": 6.423, "c": 16.91}, "sites": [["Na", "3a", 0, 0, 0], ["Na", "3a", 0, 0, 0.3805], ["Sr", "3a", 0, 0, 0.6227], ["Sn", "9b", 0.1681, 0.8319, 0.832], ["O", "3a", 0, 0, 0.2352], ["O", "3a", 0, 0, 0.7659], ["O", "9b", 0.1498, 0.8502, 0.1024], ["O", "9b", 0.1877, 0.8123, 0.5628]], "relaxed_in": "r²SCAN", "before_relaxation": {"source": "a calculated one from the Alexandria database", "space_group": "R3m", "cell": {"a": 6.517, "c": 17.105}, "sites": [["Na", "3a", 0, 0, 0], ["Na", "3a", 0, 0, 0.3811], ["Sr", "3a", 0, 0, 0.621], ["Sn", "9b", 0.1682, 0.8318, 0.8316], ["O", "3a", 0, 0, 0.2355], ["O", "3a", 0, 0, 0.7646], ["O", "9b", 0.1501, 0.8499, 0.1021], ["O", "9b", 0.1876, 0.8124, 0.5628]]}}, "notes_on_the_results": {"notes": ["Through its 6 O, Na1 shares edges with 6 Sn, and corners with 3 Na (Na–O–Na 109°) and 3 Sr. Through its 4 O, Na2 shares corners with 3 Na (Na–O–Na 109°) and 9 Sn. Through its 4 O, Sr shares corners with 3 Na and 9 Sn. Through its 6 O, Sn shares edges with 2 Na and 4 Sn, and corners with 3 Na and 3 Sr.", "No moments survive from a start with parallel spins.", "The band gap is indirect, from a point near k = (0.33, 0.32, 0.14) to Γ. The least direct gap lies at Γ. Here k is in the reciprocal axes of the conventional cell."]}, "run_times": {"relaxation_and_ground_state": ["The learned potential PET-MAD, first guess at the structure, which DFT may not use (14 atoms): 16 s on 4 vCPUs (AMD EPYC).", "r²SCAN single point, 3 runs (14 atoms): from 5 s (3×3×3 k-mesh) to 31 s (4×4×4 k-mesh, spin-polarised) on 4 vCPUs (Intel Xeon), summing to 60 s.", "r²SCAN relaxation (14 atoms, 4×4×4 k-mesh, 5 steps): 21 s on 4 vCPUs (Intel Xeon).", "r²SCAN single point with band energies, 2 runs (14 atoms, 4×4×4 k-mesh): 12 s (bands at 18 k-points) and 21 s (bands at 51 k-points) on 4 vCPUs (Intel Xeon).", "r²SCAN+SOC single point with band energies (14 atoms, 3×3×3 k-mesh, bands at 11 k-points): 16 s on 16 vCPUs (Intel Xeon).", "Together these used 13 vCPU-minutes."]}}